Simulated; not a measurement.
{"formula": "Ba2CaPd3O6", "space_group": "Fmmm", "property": "Seebeck coefficient against doping and temperature", "of": {"carriers": "holes"}, "method": {"name": "Boltzmann equation at a constant relaxation time, on r²SCAN's bands with spin–orbit coupling", "program": "The DFT code and BoltzTraP2 26.3.1", "known_error": "In our only tests with gaps over 1 eV in r²SCAN, on three oxides and TiCoSb, whose gaps reach 2.2 eV, it fell short of all 14 measured coefficients, typically by a third."}, "notes": ["BoltzTraP2 interpolated the bands from 65 k-points that symmetry leaves distinct, and misses further points near the edges by about 2 meV.", "Each mass is that of one parabolic band with as many holes and the same conductivity or Seebeck coefficient.", "The values without an axis are for grains of all orientations side by side.", "While one sign of carrier conducts, the coefficient depends on how the relaxation time changes with energy, and not on its length. The second set of values has scattering in proportion to the density of states, which in doped crystals missed measurements by more, nearly always falling short, and sometimes had the wrong sign.", "The highest power factor is sought among the dopings of 10¹⁷ to 10²¹ per cm³ that give the coefficient the carriers' own sign, and leave the Fermi level within 0.5 eV of the gap.", "Doping only moves the Fermi level in the static crystal's bands, which is crude at 10²¹ per cm³. Phonon drag and polarons are left out, and whether the crystal can be so doped or so heated isn't calculated.", "The remaining notes are on the crystal's structure and ground state.", "In our tests on compounds of Rh, Ir, Pd, Pt or Au with oxygen or a halogen, the gap in r²SCAN was typically 30 to 50% narrower than HSE06's, which may itself be too wide."], "caution": "Some of these results are doubtful; see the notes after them.", "values": {"net_doping_per_cm3": [1e+18, 1e+19, 1e+20, 1e+21], "seebeck_coefficient_microvolt_per_K": {"300 K": [710, 512, 313, 108], "600 K": [738, 539, 340, 132], "900 K": [753, 560, 361, 157]}, "seebeck_coefficient_with_scattering_by_density_of_states_microvolt_per_K": {"300 K": [690, 492, 295, 104], "600 K": [733, 534, 335, 130], "900 K": [752, 557, 358, 154]}, "seebeck_coefficient_by_axis_microvolt_per_K": {"a": {"300 K": [708, 509, 310, 106], "600 K": [735, 537, 338, 129], "900 K": [753, 559, 360, 156]}, "b": {"300 K": [690, 491, 292, 89], "600 K": [727, 528, 329, 123], "900 K": [739, 559, 361, 161]}, "c": {"300 K": [724, 525, 326, 118], "600 K": [745, 547, 347, 138], "900 K": [758, 561, 362, 156]}}, "conductivity_over_relaxation_time_1e18_per_ohm_m_s": {"300 K": [0.0068, 0.068, 0.67, 5.8], "600 K": [0.0045, 0.044, 0.44, 3.7], "900 K": [0.0031, 0.031, 0.3, 2.6]}, "conductivity_over_relaxation_time_by_axis_1e18_per_ohm_m_s": {"a": {"300 K": [0.013, 0.12, 1.2, 10], "600 K": [0.008, 0.08, 0.79, 6.6], "900 K": [0.0055, 0.055, 0.54, 4.6]}, "b": {"300 K": [0.0022, 0.022, 0.21, 1.6], "600 K": [0.0013, 0.013, 0.12, 0.98], "900 K": [0.00085, 0.0084, 0.082, 0.69]}, "c": {"300 K": [0.0058, 0.058, 0.58, 5.3], "600 K": [0.0041, 0.041, 0.41, 3.5], "900 K": [0.0029, 0.029, 0.28, 2.5]}}, "undoped_seebeck_coefficient_microvolt_per_K": {"900 K": -173}, "undoped_seebeck_coefficient_with_scattering_by_density_of_states_microvolt_per_K": {"900 K": 64}, "undoped_seebeck_coefficient_by_axis_microvolt_per_K": {"a": {"900 K": -106}, "b": {"900 K": -734}, "c": {"900 K": 302}}, "undoped_conductivity_over_relaxation_time_1e18_per_ohm_m_s": {"900 K": 0.0003}, "undoped_conductivity_over_relaxation_time_by_axis_1e18_per_ohm_m_s": {"a": {"900 K": 0.00051}, "b": {"900 K": 0.00022}, "c": {"900 K": 0.00019}}, "undoped_carriers_of_each_sign_per_cm3": {"900 K": 4.3e+16}, "fermi_level_below_the_valence_band_top_eV": {"300 K": [-0.16, -0.1, -0.04, 0.03], "600 K": [-0.37, -0.25, -0.13, 0.0], "900 K": [-0.59, -0.42, -0.24, -0.04]}, "conductivity_mass_in_electron_masses": {"300 K": [4.1, 4.1, 4.2, 4.9], "600 K": [6.3, 6.3, 6.4, 7.6], "900 K": [9.2, 9.2, 9.4, 11]}, "seebeck_mass_in_electron_masses": {"300 K": [5.4, 5.3, 5.2, 4.0], "600 K": [3.3, 3.3, 3.2, 2.5], "900 K": [2.6, 2.6, 2.6, 2.2]}, "highest_power_factor_over_relaxation_time_1e10_W_per_m_K2_s": {"300 K": 9.5, "600 K": 7.9, "900 K": 6.8}, "doping_at_that_power_factor_per_cm3": {"300 K": 4e+20, "600 K": 5e+20, "900 K": 6e+20}, "seebeck_coefficient_at_that_power_factor_microvolt_per_K": {"300 K": 189, "600 K": 200, "900 K": 202}, "gap_of_these_bands_eV": 1.7}, "structure": {"cell": {"a": 8.768, "b": 11.472, "c": 15.015}, "sites": [["Ba", "8f", 0.25, 0.25, 0.25], ["Ba", "8h", 0, 0.2319, 0], ["Ca", "8i", 0, 0, 0.3291], ["Pd", "8g", 0.3257, 0, 0], ["Pd", "16n", 0.1584, 0, 0.1516], ["O", "16m", 0, 0.1175, 0.1947], ["O", "32p", 0.1875, 0.1171, 0.3986]], "relaxed_in": "r²SCAN", "starting_structure": "a measured one from the Crystallography Open Database"}, "ground_state": {"method": "r²SCAN", "program": "dft", "energy_above_hull_meV_per_atom": 0, "magnetic_order": "none"}, "notes_on_the_results": {"notes": ["The bands have a gap of 1.70 eV, against a gap of 1.71 eV without spin–orbit coupling.", "Within 0.3 eV of their top, the valence bands have maxima at a point near k = (0.32, 0.98, 0.02) (2 valleys), at a point near k = (0.68, 0.02, 0.02) (2 valleys, 0.21 eV lower), at a point near k = (0.3, 0, 1) (2 valleys, 0.22 eV lower) and at a point near k = (0.28, 0.02, 0.98) (2 valleys, 0.29 eV lower). Here k is in the reciprocal axes of the conventional cell. Valleys with a barrier of under 15 meV between them count as one.", "The undoped values hang on the gap, and the coefficient above all on the assumption that electrons and holes have the same relaxation time. At 900 K the two sets disagree even in its sign, so the bands alone don't settle it. At 900 K they hold only for a perfect crystal, since a real one's defects can outnumber so few carriers. At 900 K the coefficient can be tens of μV/K off, since the sums count no state over 18 kT from the Fermi level. At 300 and 600 K the gap is too wide for the sums to give them."]}, "run_times": {"this_property": ["r²SCAN+SOC single point with band energies, 2 runs (24 atoms, 32 k-points): 34 s (bands at 27 k-points) and 71 s (bands at 78 k-points) on 16 vCPUs (AMD EPYC).", "BoltzTraP2, band interpolation and Boltzmann transport (24 atoms, 18 bands, 65 irreducible k-points): 4 s on 4 vCPUs (AMD EPYC).", "BoltzTraP2, band interpolation and search for valleys (24 atoms, 18 bands, 65 irreducible k-points): 2 s on 4 vCPUs (AMD EPYC).", "Together these used 28 vCPU-minutes."]}}